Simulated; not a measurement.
{"subject": "Diffusion of one Ir adatom on W(110) under 3% of biaxial tension", "series": ["Adatoms on W(110) under 3% of biaxial tension, in which the adatom changes", "Ir adatoms on W(110), under strain, in which the biaxial strain changes"], "substrate": "The cell has W₆₄ and one adatom, in 11.28 × 11.28 Å at 109°, and is 22.2 Å high. It was cut from the bcc crystal (a = 3.162 Å in r²SCAN+rVV10), with close-packed rows along x, and its lowest 32 atoms are held. The clean slab was relaxed in each semilocal method, also from one random shake, which found nothing lower by over 0.02 eV. No other reconstruction was tried, whatever the real face does.", "method": {"r²SCAN+rVV10": "Plane-wave PAW in the DFT code, with a cutoff of 570 eV (the middle of a smooth one), 3 × 3 k-points centred on Γ, Gaussian smearing of 0.15 eV extrapolated to zero, and a dipole correction. Sites and saddles were run without spin, unless a test of each found a lower magnetic state. Each site and saddle is converged to 0.03 eV/Å on DFT's own forces, and each saddle's DFT curvature along its path is negative or nearly zero, unless a doubt says otherwise. Forces had an SCF tolerance of 1e-6 eV an atom, which is looser than the default. Each energy had the default, and the program's search for lower electronic states.", "PBEsol": "Converged in the same way at its own lattice constant (-0.2%), with a cutoff of 420 eV. Its points began at r²SCAN+rVV10's, and it had no search of its own for other sites or paths.", "RPBE": "Converged in the same way at its own lattice constant (+1.1%), with a cutoff of 420 eV. Its points began at r²SCAN+rVV10's, and it had no search of its own for other sites or paths.", "search": "The learned potential PET-MAD-S v1.6.0 and then PET-OMAD-S v1.0.0, corrected to this case's 10 r²SCAN+rVV10 points, proposed the structures. From 6 unlike places it found 1 site and traced 2 paths between sites, and 6 exchanges with one surface atom, of which DFT followed the lowest if it came within about 0.6 eV of the hops. Every energy here is DFT's, but which sites a saddle joins, and the stability of each point in other directions, rest on that corrected potential. An exchange that DFT didn't follow can still end far below the adatom's lowest site.", "left_out": "The energies have no zero-point or thermal part, and no spin–orbit coupling. The cell is neutral, and the surface has no defects but those named."}, "known_errors": ["No measurement on a strained, capped, alloyed or partly covered metal was compared. Against 87 measured barriers on flat faces, mostly of metals, r²SCAN+rVV10's median error is 26% (0.08 eV), more often too high than too low, which misses our mark of 20%. Between cases that share an adatom or a substrate and differ by over 0.1 eV, it has the right order in 169 of 186 pairs, with a mean error of 47% of the mean difference. The measurements have errors too, and those of different laboratories sometimes differ severalfold. On the 67 that all three have, the median errors are 25% in r²SCAN+rVV10, 26% in PBEsol and 19% in RPBE.", "Against 26 measured adsorption energies of metal atoms, nearly all on metals, r²SCAN+rVV10's median error is 26% (0.53 eV; always guessing the measured median gives 15%), and it binds too strongly in 21. That misses our mark of 10%.", "A harder search from other starts, begun on another potential, was made for 24 random cases of this sort. It changed none of 31 barriers by over 0.03 eV, and 2 more had a value in only one of the searches. Rearranged structures are only met by chance, and it met one over 0.1 eV below the usual search's lowest in 1 of those cases. In one its lowest site was 1.6 eV (20%) higher.", "In 15 random cases on flat metals, two more layers with a finer k-mesh and more vacuum changed barriers by a mean of 0.01 eV (2% of their mean size) and at most 0.03 eV, and adsorption energies by a mean of 0.04 eV (1% or less of their mean size) and at most 0.14 eV. In 1 case the larger cell gave no barrier. In one more the two cells' lowest sites were unlike structures, 2.8 eV apart.", "In 11 random cases on flat metals, a wider cell changed barriers by a mean of 0.01 eV (3% of their mean size) and at most 0.07 eV, and adsorption energies by a mean of 0.04 eV (1% of their mean size) and at most 0.11 eV. In one more the two cells' lowest sites were unlike structures, 1.1 eV apart."], "meanings": "An adsorption energy is from the clean slab and the free atom, and is negative where the atom binds. A barrier for hopping is the highest saddle on the lowest route that was found from the adatom's lowest site to a copy of it, less that site's energy. A structure counts as rearranged, and not as a site, if an atom of the slab has left its place, or if the adatom lies over 2 Å below where it would touch the slab from above (by covalent radii).", "energies_eV": {"barrier for hopping, in the easiest direction": {"r²SCAN+rVV10": 0.867, "PBEsol": 0.88, "RPBE": 0.779}, "adsorption energy": {"r²SCAN+rVV10": -7.904, "PBEsol": -8.593, "RPBE": -7.126}}, "agreement_between_methods": ["The barrier for hopping spans 0.101 eV among these 3 methods, or 12% of their mean size.", "The adsorption energy spans 1.467 eV among these 3 methods, or 19% of their mean size.", "They agree on the sign of each energy that more than one of them gives."], "rates_per_second": {"about": "At 25, 100, 250 and 400 °C, for crossing one copy of that saddle from the site that its barrier counts from, by transition-state theory with no tunnelling or recrossing. Every method takes r²SCAN+rVV10's prefactors, which treat the adatom alone, on a held slab, as a quantum harmonic oscillator. The prefactors haven't been checked against measurements, and an error of 0.1 eV in a barrier changes a rate 49-fold at 25 °C and 5.6-fold at 400 °C.", "hopping, in the easiest direction": {"prefactor": "7.5e11, 7.5e11, 7.5e11, 7.5e11 (from vibrations of 0.8, 3.1 and 4.9 THz at the site, and 3.2 and 5.3 THz across the saddle)", "r²SCAN+rVV10": "1.7e-3, 1.5e0, 3.3e3, 2.4e5", "PBEsol": "1.0e-3, 9.7e-1, 2.5e3, 1.9e5", "RPBE": "5.1e-2, 2.3e1, 2.3e4, 1.1e6", "fastest_over_slowest": "51, 23, 9.4, 5.7"}}, "routes_in_r²SCAN+rVV10": {"barrier for hopping, in the easiest direction": "Routes of this height span the whole plane. On the corrected potential one of them has 1 move, of 2.8 Å, and advances by (0.9, -2.7) Å."}, "sites_and_saddles_in_r²SCAN+rVV10": {"lowest site": {"place": "a long bridge (the lattice's own site)", "nearest_neighbours_A": "2 W at 2.44, 2 W at 2.82", "height_over_the_clean_slab's_outermost_atom_A": 1.74, "most_displaced_atom_of_the_slab": "W, by 0.13 Å", "adatom's_Bader_charge_e": -0.94, "adatom's_Hirshfeld_moment_muB": 0.0, "change_in_the_work_function_eV": -0.19, "atoms_around_the_adatom_A": "Ir 0.00 0.00 0.00; W 1.01 1.43 -1.70; W -1.01 -1.43 -1.70; W -1.85 1.31 -1.67; W 1.85 -1.31 -1.67; W 0.00 0.00 -3.83"}, "saddle of the hop": {"energy_over_the_lowest_site_eV": 0.867, "place": "a short bridge", "nearest_neighbours_A": "2 W at 2.38", "height_over_the_clean_slab's_outermost_atom_A": 1.84, "most_displaced_atom_of_the_slab": "W, by 0.13 Å", "adatom's_Bader_charge_e": -0.86, "adatom's_Hirshfeld_moment_muB": 0.0, "change_in_the_work_function_eV": -0.16, "adatom's_rough_share_of_the_motion_along_the_path": 0.92, "atoms_around_the_adatom_A": "Ir 0.00 0.00 0.00; W 1.53 0.01 -1.82; W -1.53 -0.01 -1.82; W -0.47 -2.65 -1.79; W 0.47 2.65 -1.79; W 2.37 -2.66 -1.83; W -2.37 2.66 -1.83; W -0.46 1.33 -3.92; W 0.46 -1.33 -3.92"}}, "clean_surface": {"work_function_eV": {"r²SCAN+rVV10": 4.85, "PBEsol": 4.8, "RPBE": 4.55}, "top_layer's_d_band_centre_from_the_Fermi_level_eV": {"r²SCAN+rVV10": {"W": 0.07}}}, "free_atom": {"moment_muB": {"r²SCAN+rVV10": 3.0, "PBEsol": 3.0, "RPBE": 3.0}}, "run_times": ["r²SCAN+rVV10 relaxation of a bulk metal in the DFT code (1 atoms): 9 s on 8 vCPUs (AMD EPYC).", "r²SCAN+rVV10 relaxation of a clean slab (64 atoms): 387 s on 16 vCPUs (AMD EPYC).", "search for sites and paths on the learned potential PET-MAD-S v1.6.0 (65 atoms): 219 s on 8 vCPUs (AMD EPYC).", "r²SCAN+rVV10 single points that steer the search in the DFT code, 2 runs (65 atoms): 50 to 240 s each on 16 vCPUs (AMD EPYC).", "search for sites and paths on the learned potential PET-OMAD-S v1.0.0, corrected to the DFT points so far, 5 runs (65 atoms): 49 to 208 s each on 8 vCPUs (AMD EPYC, Intel Xeon).", "r²SCAN+rVV10 points that settle a minimum, and its search for lower states, in the DFT code (65 atoms): 570 s on 16 vCPUs (AMD EPYC).", "r²SCAN+rVV10 points that settle a saddle, and its search for lower states, in the DFT code (65 atoms): 993 s on 16 vCPUs (AMD EPYC).", "r²SCAN+rVV10 single point of a clean slab, with the search for lower states, in the DFT code (64 atoms): 539 s on 16 vCPUs (AMD EPYC).", "r²SCAN+rVV10 states of a free atom in the DFT code (1 atoms): 242 s on 8 vCPUs (AMD EPYC).", "r²SCAN+rVV10 single points for the adatom's vibrations in the DFT code, 2 runs (65 atoms): 247 to 253 s each on 16 vCPUs (AMD EPYC).", "PBEsol relaxation of a bulk metal in the DFT code (1 atoms): 8 s on 8 vCPUs (AMD EPYC).", "PBEsol relaxation of a clean slab, 2 runs (64 atoms): 20 to 214 s each on 16 vCPUs (AMD EPYC).", "PBEsol single point of a clean slab, with the search for lower states, in the DFT code (64 atoms): 203 s on 16 vCPUs (AMD EPYC).", "PBEsol states of a free atom in the DFT code (1 atoms): 30 s on 8 vCPUs (AMD EPYC).", "PBEsol points that settle a minimum, and its search for lower states, in the DFT code (65 atoms): 190 s on 16 vCPUs (AMD EPYC).", "PBEsol points that settle a saddle, and its search for lower states, in the DFT code (65 atoms): 197 s on 16 vCPUs (AMD EPYC).", "RPBE relaxation of a bulk metal in the DFT code (1 atoms): 7 s on 8 vCPUs (AMD EPYC).", "RPBE relaxation of a clean slab, 2 runs (64 atoms): 21 to 214 s each on 16 vCPUs (AMD EPYC).", "RPBE single point of a clean slab, with the search for lower states, in the DFT code (64 atoms): 213 s on 16 vCPUs (AMD EPYC).", "RPBE states of a free atom in the DFT code (1 atoms): 49 s on 8 vCPUs (AMD EPYC).", "RPBE points that settle a minimum, and its search for lower states, in the DFT code (65 atoms): 194 s on 16 vCPUs (AMD EPYC).", "RPBE points that settle a saddle, and its search for lower states, in the DFT code (65 atoms): 230 s on 16 vCPUs (AMD EPYC)."]}